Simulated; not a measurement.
{"material": "Hf₅Ge₃ on ZnO(0001)", "family": "contacts to zinc oxide and gallium oxide", "design": {"semiconductor": "ZnO", "face": "(0001)", "contact": "Hf5Ge3"}, "name": "Hf₅Ge₃ on ZnO(0001)", "semiconductor": "ZnO", "semiconductor_face": "(0001)", "contact": "Hf5Ge3", "contact_structure": "Mn₅Si₃ type", "contact_space_group": "P6_3/mcm", "spin": "none, so any magnetic order is left out", "terminating_element": null, "segregated_element": null, "method": "Periodic cells of alternating semiconductor and contact, each with two interfaces and its own orientation of the contact, which takes the strain. The learned potential PET-MAD chose each cell's endings and arrangement. Our DFT code then relaxed all but the semiconductor's middle in r²SCAN (PAW, 480 eV). A barrier joins r²SCAN's Fermi level to the bulk's HSE06 band edges through the electrostatic potential in that middle, with spin–orbit coupling in the valence edge. It is the named face's, and the interface energy is the mean of that face's and the opposite one's. The interface energy is against the bulk semiconductor and the strained contact, whose strain energy is the learned potential's, at the chemical potentials given, which are in the middle of any range that is left free, and against the pure element for any added atoms. That with no reservoir has each cell at the potentials that favour it least, of those that the two crystals allow. A relaxation has settled once its forces are under 0.12 eV/Å and the next step promises under 0.03 eV, or once they are under 0.35 eV/Å and two steps have gained under 0.03 eV.", "check_against_measurements": {"summary": "This method failed its comparison with measurements on such contacts. Against published electron barriers of 28 contacts on ZnO and β-Ga₂O₃, it was 0.57 eV off (root mean square), and 0.28 eV too low on average. The difference between two contacts was 0.75 eV off, which is worse than the 0.25 eV of predicting none, as it makes barriers vary with the metal far more than measured ones do. Compounds and interface energies are unchecked. That comparison came before the search was made to favour stoichiometric faces, and a rerun of most of its cases was still worse than predicting none. The calculated gaps of ZnO and β-Ga₂O₃ are only 2.50 and 4.19 eV, against a measured 3.35 (as quoted in Allen's thesis, University of Canterbury, 2008) and 4.88 (as quoted by Mock et al., Physical Review B 96, 245205, 2017), so hole barriers are probably too low. So these values are this method's, and aren't known to be a real contact's.", "properties": {}}, "notes": ["on this polar face the barrier is rough, as the potential's slope in the semiconductor's middle is followed in a straight line to the face", "every interface is clean and at 0 K; the search lets the outer 3 to 4 Å of each crystal mix, which for a reactive metal can take up most or all of the contact, as that may be only 11 Å thick", "the search is short and can miss the lowest arrangement, and the barriers have no image lowering or band bending", "the k-mesh is shifted to leave out the zone's centre, so states at a band's very edge aren't sampled; a negative barrier means that the Fermi level lies in the band, and its size is rough", "VASP supplied the band edges' small steps from the k-mesh to the true extrema, and the spin–orbit shift", "in choosing the cells, any more or less O than a stoichiometric face has was priced at whichever end of the semiconductor's range of chemical potentials favours it least", "the search could add or remove outer atoms, so the element that meets the contact needn't be the one that usually ends this face"], "caution": "Some of these results are doubtful; see the notes after them.", "electron_barrier_eV": -0.81, "hole_barrier_eV": 3.31, "hse06_band_gap_eV": 2.5, "interface_energy_J_per_m2": -3.03, "interface_energy_with_no_reservoir_J_per_m2": -1.01, "values_are": "means over the cells", "cells_without_a_result": 0, "barrier_standard_error_eV": 0.27, "barrier_standard_error_is": "from the 0.27 eV by which such a contact's cells usually scatter", "chemical_potentials_against_the_elements_eV": {"Zn": -1.64, "O": -1.64, "Hf": -0.59, "Ge": -0.98}, "cells": [{"contact_face": "(11-20)", "contact_strains_percent": [1.4, -6.0], "area_angstrom2": 72.7, "formula": "Ge18Hf36O74Zn65", "electron_barrier_eV": -0.81, "hole_barrier_eV": 3.31, "interface_energy_J_per_m2": -3.03, "rough_electron_barrier_at_the_opposite_face_eV": 0.39, "depth_of_the_deepest_atom_whose_bonding_differs_from_the_bulks_angstrom": 5.4, "k_mesh": [6, 2, 1], "largest_force_eV_per_angstrom": 0.082, "relaxation_settled": true, "thickest_mixed_layer_angstrom": 3.2, "contact_atoms": 54, "contact_atoms_over_3.6_angstrom_from_the_semiconductors": 25, "structure_from_the_learned_potential": {"lattice_angstrom": [[0.0, 5.61, 0.0], [-12.955, 0.0, 0.0], [5.012, 0.765, 37.23]], "species": ["Ge", "Hf", "Hf", "Ge", "Ge", "Hf", "Ge", "Ge", "Hf", "Hf", "Hf", "Ge", "O", "Hf", "Hf", "O", "O", "Zn", "Zn", "O", "Hf", "O", "O", "O", "Hf", "O", "O", "Zn", "Zn", "Zn", "Zn", "Zn", "Zn", "O", "O", "O", "O", "O", "O", "O", "O", "Zn", "Zn", "Zn", "Zn", "Zn", "Zn", "Zn", "Zn", "O", "O", "O", "O", "O", "O", "O", "O", "Zn", "Zn", "Zn", "Zn", "Zn", "Zn", "Zn", "Zn", "O", "O", "O", "O", "O", "O", "O", "O", "Zn", "Zn", "Zn", "Zn", "Zn", "Zn", "Zn", "Zn", "O", "O", "O", "O", "O", "O", "O", "O", "Zn", "Zn", "Zn", "Zn", "Zn", "Zn", "Zn", "Zn", "O", "O", "O", "O", "O", "O", "O", "O", "Zn", "Zn", "Zn", "Zn", "Zn", "Zn", "Zn", "Zn", "O", "O", "O", "O", "O", "O", "O", "O", "Zn", "Zn", "Zn", "Zn", "Zn", "Zn", "Zn", "Zn", "Zn", "Zn", "O", "Zn", "Zn", "O", "O", "Zn", "Zn", "Zn", "O", "Zn", "O", "O", "O", "O", "Hf", "O", "O", "O", "Zn", "O", "Hf", "Hf", "O", "O", "Hf", "O", "O", "Hf", "Hf", "O", "Hf", "Ge", "Hf", "Ge", "Ge", "Hf", "Hf", "Ge", "Ge", "Hf", "Hf", "Ge", "Hf", "Hf", "Hf", "Hf", "Ge", "Hf", "Hf", "Ge", "Ge", "Hf", "Hf", "Ge", "Ge", "Hf", "Hf", "Ge", "Hf", "Hf", "Hf", "Hf"], "cartesian_positions_angstrom": [[-9.69, 2.098, -16.425], [-4.726, 4.838, -16.298], [-1.699, 4.83, -16.246], [-5.666, 2.055, -15.623], [-0.764, 2.001, -15.626], [-9.704, 4.831, -15.117], [-12.331, 4.831, -14.816], [-7.058, 4.812, -14.79], [-3.206, 2.049, -14.728], [-8.132, 1.946, -14.159], [-11.282, 1.985, -14.163], [-3.221, 4.8, -13.938], [-9.7, 0.739, -13.644], [-5.575, 3.512, -13.023], [-0.894, 0.536, -12.905], [-6.915, 2.055, -12.604], [-12.45, 1.896, -12.605], [-4.085, 1.093, -12.438], [-9.868, 3.803, -12.213], [-0.59, 4.544, -11.778], [-2.085, 3.321, -11.704], [-5.945, 3.732, -11.034], [-1.392, 1.547, -10.927], [-5.054, 0.85, -10.787], [-6.664, 1.89, -10.419], [-8.309, 0.841, -10.508], [-3.038, 4.386, -10.442], [-12.339, 1.654, -10.195], [-11.188, 4.865, -10.21], [-9.924, 1.902, -10.12], [-8.556, 4.555, -10.125], [-4.825, 4.775, -9.873], [-2.178, 0.4, -9.554], [-6.476, 1.888, -8.355], [-0.006, 1.908, -8.277], [-3.146, 1.705, -8.23], [-11.347, 4.698, -8.213], [-8.116, 4.651, -8.19], [-1.627, 4.813, -8.069], [-9.728, 1.891, -8.098], [-4.897, 4.627, -7.986], [-1.625, 2.873, -7.646], [-4.746, 2.675, -7.581], [-11.369, 2.842, -7.521], [-9.736, 0.016, -7.499], [-12.916, 0.062, -7.49], [-8.112, 2.802, -7.494], [-6.552, -0.004, -7.5], [-3.298, 5.57, -7.263], [-9.711, 0.004, -5.546], [-11.342, 2.822, -5.557], [-6.494, 0.005, -5.56], [-8.076, 2.801, -5.551], [-3.257, -0.013, -5.369], [-4.848, 2.765, -5.61], [0.016, 0.026, -5.534], [-1.62, 2.821, -5.631], [-11.332, 4.683, -4.892], [-0.016, 1.899, -4.905], [-8.109, 4.67, -4.89], [-9.725, 1.88, -4.904], [-4.907, 4.62, -4.892], [-6.461, 1.864, -4.891], [-1.579, 4.657, -4.893], [-3.208, 1.905, -4.889], [-11.336, 4.675, -2.929], [0.0, 1.87, -2.929], [-8.097, 4.675, -2.929], [-9.716, 1.87, -2.929], [-4.858, 4.675, -2.929], [-6.478, 1.87, -2.929], [-1.619, 4.675, -2.929], [-3.239, 1.87, -2.929], [-9.716, 0.0, -2.296], [-11.336, 2.805, -2.296], [-6.478, 0.0, -2.296], [-8.097, 2.805, -2.296], [-3.239, 0.0, -2.296], [-4.858, 2.805, -2.296], [0.0, 0.0, -2.296], [-1.619, 2.805, -2.296], [-9.716, 0.0, -0.316], [-11.336, 2.805, -0.316], [-6.478, 0.0, -0.316], [-8.097, 2.805, -0.316], [-3.239, 0.0, -0.316], [-4.858, 2.805, -0.316], [0.0, 0.0, -0.316], [-1.619, 2.805, -0.316], [-11.336, 4.675, 0.316], [0.0, 1.87, 0.316], [-8.097, 4.675, 0.316], [-9.716, 1.87, 0.316], [-4.858, 4.675, 0.316], [-6.478, 1.87, 0.316], [-1.619, 4.675, 0.316], [-3.239, 1.87, 0.316], [-11.336, 4.675, 2.296], [0.0, 1.87, 2.296], [-8.097, 4.675, 2.296], [-9.716, 1.87, 2.296], [-4.858, 4.675, 2.296], [-6.478, 1.87, 2.296], [-1.619, 4.675, 2.296], [-3.239, 1.87, 2.296], [-9.716, 0.0, 2.929], [-11.336, 2.805, 2.929], [-6.478, 0.0, 2.929], [-8.097, 2.805, 2.929], [-3.239, 0.0, 2.929], [-4.858, 2.805, 2.929], [0.0, 0.0, 2.929], [-1.619, 2.805, 2.929], [-9.734, 0.036, 4.937], [-11.311, 2.861, 4.925], [-6.479, -0.062, 4.936], [-8.156, 2.774, 4.949], [-3.192, -0.047, 4.916], [-4.886, 2.771, 4.924], [-0.015, 0.017, 4.966], [-1.588, 2.865, 4.961], [-11.322, 4.73, 5.62], [0.042, 1.898, 5.273], [-8.144, 4.658, 5.519], [-9.748, 1.848, 5.736], [-4.834, 4.648, 5.495], [-6.528, 1.821, 5.456], [-1.591, 4.717, 5.699], [-3.236, 1.847, 5.369], [-1.746, 3.111, 7.783], [-8.186, 2.682, 7.954], [-3.12, 1.816, 7.356], [-13.169, -0.137, 8.213], [-9.401, 0.354, 8.326], [-8.094, 4.61, 7.545], [-11.514, 4.616, 7.583], [-10.945, 2.711, 7.819], [-6.383, 5.442, 8.007], [-4.812, 2.638, 7.874], [-0.199, 1.926, 8.399], [-2.889, 5.542, 7.876], [-4.66, 4.593, 7.525], [0.219, 4.774, 10.429], [-6.496, 1.757, 7.483], [-10.986, 2.842, 9.874], [-0.141, 2.81, 10.261], [-4.788, 2.358, 9.854], [-5.978, 5.146, 10.004], [-2.996, 0.145, 9.883], [-10.766, 4.904, 9.982], [-2.239, 3.116, 10.215], [-4.15, 4.257, 10.548], [-6.156, 1.36, 10.943], [-7.669, 2.813, 10.475], [1.96, 4.243, 12.348], [-9.476, 1.856, 10.798], [-0.756, 1.242, 11.354], [-8.148, 0.326, 11.43], [-2.789, 1.468, 11.382], [-7.028, 4.246, 11.93], [-10.995, 1.278, 12.176], [0.282, -0.104, 12.547], [-4.733, 2.876, 12.837], [-9.511, -0.124, 13.12], [-8.501, 2.761, 13.607], [-0.904, 3.018, 13.485], [-4.698, 0.04, 13.521], [-11.173, 2.748, 13.865], [-2.159, -0.031, 14.191], [-7.121, -0.076, 14.484], [-6.198, 2.755, 15.09], [-3.15, 2.809, 15.02], [-11.208, 0.004, 15.146], [-8.964, 1.371, 15.961], [-0.426, 4.238, 15.946], [-9.005, 4.185, 15.986], [-0.44, 1.436, 15.823], [-11.194, 2.78, 16.812], [-3.14, 0.01, 16.849], [-6.253, -0.023, 16.998], [-2.126, 2.791, 17.553], [-7.258, 2.787, 17.605], [-11.182, -0.001, 17.919], [-4.685, 2.821, 18.045], [-8.631, -0.003, 18.434], [-0.786, 0.049, 18.369], [0.229, 2.81, 19.041], [-9.637, 2.794, 19.05], [-4.657, -0.003, 19.154], [-2.476, 1.401, 20.08], [-6.91, 4.204, 20.036], [-2.451, 4.2, 19.998], [-6.864, 1.4, 20.036]]}, "structure_relaxed_in_r2scan": {"lattice_angstrom": [[0.0, 5.61, 0.0], [-12.955, 0.0, 0.0], [5.047, 0.77, 37.128]], "species": ["Ge", "Hf", "Hf", "Ge", "Ge", "Hf", "Ge", "Ge", "Hf", "Hf", "Hf", "Ge", "O", "Hf", "Hf", "O", "O", "Zn", "Zn", "O", "Hf", "O", "O", "O", "Hf", "O", "O", "Zn", "Zn", "Zn", "Zn", "Zn", "Zn", "O", "O", "O", "O", "O", "O", "O", "O", "Zn", "Zn", "Zn", "Zn", "Zn", "Zn", "Zn", "Zn", "O", "O", "O", "O", "O", "O", "O", "O", "Zn", "Zn", "Zn", "Zn", "Zn", "Zn", "Zn", "Zn", "O", "O", "O", "O", "O", "O", "O", "O", "Zn", "Zn", "Zn", "Zn", "Zn", "Zn", "Zn", "Zn", "O", "O", "O", "O", "O", "O", "O", "O", "Zn", "Zn", "Zn", "Zn", "Zn", "Zn", "Zn", "Zn", "O", "O", "O", "O", "O", "O", "O", "O", "Zn", "Zn", "Zn", "Zn", "Zn", "Zn", "Zn", "Zn", "O", "O", "O", "O", "O", "O", "O", "O", "Zn", "Zn", "Zn", "Zn", "Zn", "Zn", "Zn", "Zn", "Zn", "Zn", "O", "Zn", "Zn", "O", "O", "Zn", "Zn", "Zn", "O", "Zn", "O", "O", "O", "O", "Hf", "O", "O", "O", "Zn", "O", "Hf", "Hf", "O", "O", "Hf", "O", "O", "Hf", "Hf", "O", "Hf", "Ge", "Hf", "Ge", "Ge", "Hf", "Hf", "Ge", "Ge", "Hf", "Hf", "Ge", "Hf", "Hf", "Hf", "Hf", "Ge", "Hf", "Hf", "Ge", "Ge", "Hf", "Hf", "Ge", "Ge", "Hf", "Hf", "Ge", "Hf", "Hf", "Hf", "Hf"], "cartesian_positions_angstrom": [[-9.727, 2.126, -16.398], [-4.816, 4.866, -16.287], [-1.76, 4.88, -16.222], [-5.722, 2.078, -15.593], [-0.791, 2.02, -15.614], [-9.764, 4.916, -15.037], [-12.406, 4.878, -14.815], [-7.112, 4.815, -14.742], [-3.237, 2.099, -14.642], [-8.179, 1.99, -14.082], [-11.376, 2.067, -14.124], [-3.306, 4.824, -13.969], [-9.789, 0.862, -13.619], [-5.588, 3.499, -12.996], [-0.947, 0.548, -12.899], [-6.926, 2.017, -12.576], [-12.465, 1.862, -12.522], [-4.137, 1.064, -12.406], [-10.06, 3.858, -12.117], [-0.708, 4.536, -11.808], [-2.15, 3.278, -11.681], [-5.935, 3.712, -11.014], [-1.419, 1.547, -10.894], [-5.064, 0.848, -10.725], [-6.706, 1.86, -10.42], [-8.297, 0.717, -10.461], [-3.055, 4.356, -10.38], [-12.192, 1.824, -10.35], [-11.273, 4.768, -10.156], [-9.766, 2.044, -10.075], [-8.486, 4.429, -10.127], [-4.845, 4.757, -9.842], [-2.145, 0.358, -9.571], [-6.461, 1.875, -8.327], [0.01, 1.904, -8.284], [-3.138, 1.703, -8.188], [-11.346, 4.699, -8.148], [-8.109, 4.649, -8.121], [-1.619, 4.815, -8.037], [-9.704, 1.888, -8.032], [-4.891, 4.622, -7.94], [-1.6, 2.866, -7.683], [-4.742, 2.668, -7.596], [-11.366, 2.819, -7.539], [-9.722, 0.01, -7.513], [-12.904, 0.092, -7.504], [-8.082, 2.802, -7.486], [-6.549, 0.003, -7.502], [-3.288, 5.568, -7.261], [-9.711, -0.002, -5.525], [-11.339, 2.816, -5.54], [-6.485, 0.003, -5.537], [-8.065, 2.794, -5.518], [-3.251, -0.017, -5.353], [-4.841, 2.759, -5.596], [0.018, 0.027, -5.52], [-1.613, 2.818, -5.622], [-11.331, 4.679, -4.91], [-0.012, 1.899, -4.919], [-8.106, 4.669, -4.907], [-9.721, 1.875, -4.924], [-4.9, 4.616, -4.907], [-6.45, 1.861, -4.898], [-1.571, 4.654, -4.912], [-3.197, 1.902, -4.905], [-11.336, 4.675, -2.929], [0.0, 1.87, -2.929], [-8.097, 4.675, -2.929], [-9.716, 1.87, -2.929], [-4.858, 4.675, -2.929], [-6.478, 1.87, -2.929], [-1.619, 4.675, -2.929], [-3.239, 1.87, -2.929], [-9.716, 0.0, -2.296], [-11.336, 2.805, -2.296], [-6.478, 0.0, -2.296], [-8.097, 2.805, -2.296], [-3.239, 0.0, -2.296], [-4.858, 2.805, -2.296], [0.0, 0.0, -2.296], [-1.619, 2.805, -2.296], [-9.716, 0.0, -0.316], [-11.336, 2.805, -0.316], [-6.478, 0.0, -0.316], [-8.097, 2.805, -0.316], [-3.239, 0.0, -0.316], [-4.858, 2.805, -0.316], [0.0, 0.0, -0.316], [-1.619, 2.805, -0.316], [-11.336, 4.675, 0.316], [0.0, 1.87, 0.316], [-8.097, 4.675, 0.316], [-9.716, 1.87, 0.316], [-4.858, 4.675, 0.316], [-6.478, 1.87, 0.316], [-1.619, 4.675, 0.316], [-3.239, 1.87, 0.316], [-11.336, 4.675, 2.296], [0.0, 1.87, 2.296], [-8.097, 4.675, 2.296], [-9.716, 1.87, 2.296], [-4.858, 4.675, 2.296], [-6.478, 1.87, 2.296], [-1.619, 4.675, 2.296], [-3.239, 1.87, 2.296], [-9.716, 0.0, 2.929], [-11.336, 2.805, 2.929], [-6.478, 0.0, 2.929], [-8.097, 2.805, 2.929], [-3.239, 0.0, 2.929], [-4.858, 2.805, 2.929], [0.0, 0.0, 2.929], [-1.619, 2.805, 2.929], [-9.733, 0.011, 4.944], [-11.31, 2.923, 4.858], [-6.477, -0.081, 4.914], [-8.166, 2.735, 4.938], [-3.195, -0.06, 4.904], [-4.864, 2.751, 4.897], [-0.039, 0.026, 4.95], [-1.549, 2.838, 4.936], [-11.336, 4.744, 5.692], [0.11, 1.896, 5.362], [-8.147, 4.619, 5.532], [-9.816, 1.846, 5.753], [-4.837, 4.629, 5.499], [-6.526, 1.812, 5.475], [-1.586, 4.675, 5.681], [-3.197, 1.846, 5.384], [-1.813, 3.115, 8.015], [-8.062, 2.674, 8.093], [-3.067, 1.806, 7.338], [-13.296, -0.151, 8.333], [-9.164, 0.492, 8.267], [-8.001, 4.578, 7.534], [-11.787, 4.414, 7.571], [-11.291, 2.405, 7.701], [-6.32, 5.452, 8.041], [-4.736, 2.621, 7.932], [-0.262, 1.874, 8.499], [-2.88, 5.527, 7.861], [-4.631, 4.571, 7.494], [0.227, 4.797, 10.289], [-6.365, 1.739, 7.447], [-10.955, 2.836, 9.733], [-0.026, 2.795, 10.346], [-4.694, 2.378, 9.896], [-5.919, 5.181, 10.004], [-2.983, 0.198, 9.823], [-10.857, 4.909, 9.417], [-2.164, 3.163, 10.103], [-4.092, 4.318, 10.539], [-6.161, 1.391, 10.935], [-7.632, 2.898, 10.494], [1.955, 4.266, 12.271], [-9.426, 1.886, 10.686], [-0.802, 1.211, 11.314], [-8.179, 0.364, 11.326], [-2.817, 1.553, 11.303], [-7.018, 4.312, 11.929], [-11.03, 1.32, 12.034], [0.267, -0.105, 12.441], [-4.739, 2.947, 12.772], [-9.544, -0.108, 12.998], [-8.511, 2.808, 13.574], [-0.905, 3.054, 13.388], [-4.705, 0.132, 13.468], [-11.188, 2.762, 13.744], [-2.133, 0.018, 14.091], [-7.174, 0.015, 14.408], [-6.223, 2.874, 15.016], [-3.113, 2.79, 14.925], [-11.234, 0.066, 15.074], [-9.01, 1.417, 15.892], [-0.437, 4.266, 15.84], [-9.056, 4.235, 15.916], [-0.459, 1.463, 15.762], [-11.224, 2.819, 16.752], [-3.157, 0.02, 16.729], [-6.263, 0.056, 16.9], [-2.112, 2.798, 17.517], [-7.297, 2.84, 17.547], [-11.202, 0.014, 17.884], [-4.697, 2.867, 17.941], [-8.619, 0.039, 18.349], [-0.839, 0.104, 18.265], [0.224, 2.828, 18.994], [-9.659, 2.844, 18.987], [-4.665, 0.02, 19.064], [-2.521, 1.434, 20.037], [-6.896, 4.26, 19.976], [-2.455, 4.242, 19.935], [-6.85, 1.459, 19.948]]}}], "notes_on_the_results": {"notes": ["in cell 1 one or more of the contact's atoms have at least four O neighbours, as in their oxide, which the mixed layer's thickness can miss; the barrier is that of this reacted interface", "in cell 1 the two interfaces together hold much more O than the semiconductor's formula gives, as the search could add and remove atoms; a real contact with less O to draw on could have another barrier", "at electron barriers under 0.37 eV the Fermi level is inside r²SCAN's own conduction band, whose electrons may hold the barrier up", "in its cell the two crystals have mixed, so the interface isn't abrupt: the barrier there is that of the mixed layer found, and not of the contact's own crystal and face, and the interface energy includes the heat of that reaction, as far as this thin cell and short search let it go", "the search could add or remove atoms at the chemical potentials given, as if from a reservoir, and the interface energy includes what that gained; had the two crystals been their only source, with pure elements left over, the same cells would give −1.01 J/m², or less if those elements reacted in turn"]}, "run_times": ["structure search with the learned potential PET-MAD (193 atoms): 1,170 s on 16 vCPUs (AMD EPYC).", "r²SCAN relaxation in our DFT code (193 atoms): 538 s on 16 vCPUs (AMD EPYC).", "r²SCAN single point in our DFT code (193 atoms): 1,551 s on 16 vCPUs (AMD EPYC)."]}